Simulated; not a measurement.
{"series": "Wet etching of Si(OH)₃–SiH₂SiH₃, with 3 further water molecules", "what_changes": "the etchant", "about": "These values are gathered from the members' own records, and the series may have further members that aren't given here. A pair of members is compared in the methods that have both. The methods disagree on it if two put it in opposite orders, each by more than any stated margin, and it's otherwise too close to tell if one is within that margin. Signs are counted likewise. A percentage is null where the mean size is within the margin. Agreement between methods doesn't show that they're right.", "quantities": [{"quantity": "the free-energy barrier at 25 °C, in kJ/mol, as the largest rise from the separate reactants, their complex or an intermediate", "methods_and_checks": ["Each cluster is a free molecule, whose name gives the bond that breaks after a dash, or as atoms 1 and 2 of its SMILES, and one step's rate isn't a film's etch rate. The functionals' values are def2-TZVPD single points by PySCF 2.15.1, in SMD water unless another continuum is named, on B3LYP-D4's structures, which a learned potential proposed, and with B3LYP-D4's vibrations. Any CCSD(T) is Psi4 1.11's DLPNO, with MP2's correction to the basis limit and ωB97M-V's solvation. The separate reactants are the cluster alone, and the etchant with its waters, each at 1 mol/L but for water, which is pure. Every method's barrier is along the path whose top is the lowest found by ωB97M-V, though it may start from a minimum beside that path, and every method's highest free energy is on that same path, which needn't be the lowest by the other methods. These calculations missed their check against measurements. ωB97M-V's barriers are 13 kJ/mol (17%) off on average for molecules in water, and order 49 of 53 clearly different pairs rightly, but its differences are about as far off as the measured ones are large. Against films' etch rates it's 27 kJ/mol (30%) off for Si, Ge and their compounds, and 44 (54%) too low for metals' oxides. It orders only 24 of 35 clear pairs of films rightly, and wrongly makes nitride faster than silica in dilute HF, and Ge slower than Si in H₂O₂.", {"for": ["OH⁻"], "about": "Water's own path also runs in such a bath, so a barrier above water's doesn't mean that this etchant slows the step."}, {"for": ["H₂O₂, as an oxidant", "HO₂⁻, as an oxidant", "peracetic acid, as an oxidant"], "about": "In our oxidations by peroxides, ωB97M-V is on average 14 kJ/mol (about 12% of the barrier) above CCSD(T) at 100 highest saddles whose O–O is over 1.7 Å, by up to 49, but on average level with it at 292 shorter ones. So a barrier with a long O–O is probably too high, and its choice between two mechanisms with unlike O–O lengths is unreliable."}, {"for": ["H₂O₂, as an oxidant", "HO₂⁻, as an oxidant", "peracetic acid, as an oxidant"], "about": "The products' complex is the lowest oxidised form that was found, which may lie further steps beyond the last saddle."}], "members": [{"member": "water", "note": "Associative.", "ωB97M-V": 90.2, "PBE0-D3(BJ)": 85.3, "r²SCAN-D4": 80.0, "LC-ωPBE-D3(BJ)": 104.5, "CCSD(T)": 102.8, "ωB97M-V in C-PCM": 96.8}, {"member": "OH⁻", "note": "Associative.", "ωB97M-V": 46.6, "PBE0-D3(BJ)": 55.4, "r²SCAN-D4": 50.5, "LC-ωPBE-D3(BJ)": 49.5, "CCSD(T)": 53.4, "ωB97M-V in C-PCM": 45.9}, {"member": "HF", "note": "Associative.", "ωB97M-V": 64.8, "PBE0-D3(BJ)": 65.6, "r²SCAN-D4": 59.7, "LC-ωPBE-D3(BJ)": 84.9, "CCSD(T)": 75.2, "ωB97M-V in C-PCM": 73.7}, {"member": "F⁻", "note": "Associative.", "ωB97M-V": 39.1, "PBE0-D3(BJ)": 43.9, "r²SCAN-D4": 36.1, "LC-ωPBE-D3(BJ)": 60.8, "CCSD(T)": 47.8, "ωB97M-V in C-PCM": 37.5}, {"member": "HF₂⁻", "note": "Associative.", "ωB97M-V": 61.0, "PBE0-D3(BJ)": 61.9, "r²SCAN-D4": 54.1, "LC-ωPBE-D3(BJ)": 78.6, "ωB97M-V in C-PCM": 51.7}, {"member": "H₂O₂, as an oxidant", "note": "Oxidation in several steps.", "ωB97M-V": 107.4, "PBE0-D3(BJ)": 87.5, "r²SCAN-D4": 54.7, "LC-ωPBE-D3(BJ)": 130.5, "ωB97M-V in C-PCM": 109.2}, {"member": "HO₂⁻, as an oxidant", "note": "Oxidation in several steps.", "ωB97M-V": 39.2, "PBE0-D3(BJ)": 42.5, "r²SCAN-D4": 35.1, "LC-ωPBE-D3(BJ)": 64.2, "ωB97M-V in C-PCM": 35.4}, {"member": "peracetic acid, as an oxidant", "note": "Oxidation in several steps.", "ωB97M-V": 74.4, "PBE0-D3(BJ)": 64.4, "r²SCAN-D4": 55.7, "LC-ωPBE-D3(BJ)": 90.0, "ωB97M-V in C-PCM": 78.4}], "agreement": {"margin": 4.0, "all methods": {"on_each_member's_sign": {"agree": 8, "disagree": 0}, "on_each_pair's_order": {"agree": 17, "disagree": 4, "too_close_to_tell": 7}}, "PBE0-D3(BJ) against ωB97M-V": {"on_each_member's_sign": {"agree": 8, "disagree": 0}, "on_each_pair's_order": {"agree": 23, "disagree": 0, "too_close_to_tell": 5}, "mean_difference": -2.03, "mean_absolute_difference_as_percent_of_the_mean_size": 10.2, "mean_absolute_difference_in_changes_between_members_as_percent_of_their_mean_size": 36.5}, "r²SCAN-D4 against ωB97M-V": {"on_each_member's_sign": {"agree": 8, "disagree": 0}, "on_each_pair's_order": {"agree": 19, "disagree": 2, "too_close_to_tell": 7}, "mean_difference": -12.1, "mean_absolute_difference_as_percent_of_the_mean_size": 20.0, "mean_absolute_difference_in_changes_between_members_as_percent_of_their_mean_size": 60.3}, "LC-ωPBE-D3(BJ) against ωB97M-V": {"on_each_member's_sign": {"agree": 8, "disagree": 0}, "on_each_pair's_order": {"agree": 24, "disagree": 2, "too_close_to_tell": 2}, "mean_difference": 17.5, "mean_absolute_difference_as_percent_of_the_mean_size": 26.8, "mean_absolute_difference_in_changes_between_members_as_percent_of_their_mean_size": 26.8}, "ωB97M-V in C-PCM against ωB97M-V": {"on_each_member's_sign": {"agree": 8, "disagree": 0}, "on_each_pair's_order": {"agree": 26, "disagree": 0, "too_close_to_tell": 2}, "mean_difference": 0.737, "mean_absolute_difference_as_percent_of_the_mean_size": 7.0, "mean_absolute_difference_in_changes_between_members_as_percent_of_their_mean_size": 24.2}, "CCSD(T) against ωB97M-V": {"on_each_member's_sign": {"agree": 4, "disagree": 0}, "on_each_pair's_order": {"agree": 6, "disagree": 0}, "mean_difference": 9.62, "mean_absolute_difference_as_percent_of_the_mean_size": 16.0, "mean_absolute_difference_in_changes_between_members_as_percent_of_their_mean_size": 11.1}}}, {"quantity": "the path's highest free energy above the separate reactants at 25 °C, in kJ/mol", "methods_and_checks": ["Each cluster is a free molecule, whose name gives the bond that breaks after a dash, or as atoms 1 and 2 of its SMILES, and one step's rate isn't a film's etch rate. The functionals' values are def2-TZVPD single points by PySCF 2.15.1, in SMD water unless another continuum is named, on B3LYP-D4's structures, which a learned potential proposed, and with B3LYP-D4's vibrations. Any CCSD(T) is Psi4 1.11's DLPNO, with MP2's correction to the basis limit and ωB97M-V's solvation. The separate reactants are the cluster alone, and the etchant with its waters, each at 1 mol/L but for water, which is pure. Every method's barrier is along the path whose top is the lowest found by ωB97M-V, though it may start from a minimum beside that path, and every method's highest free energy is on that same path, which needn't be the lowest by the other methods. These calculations missed their check against measurements. ωB97M-V's barriers are 13 kJ/mol (17%) off on average for molecules in water, and order 49 of 53 clearly different pairs rightly, but its differences are about as far off as the measured ones are large. Against films' etch rates it's 27 kJ/mol (30%) off for Si, Ge and their compounds, and 44 (54%) too low for metals' oxides. It orders only 24 of 35 clear pairs of films rightly, and wrongly makes nitride faster than silica in dilute HF, and Ge slower than Si in H₂O₂.", {"for": ["OH⁻"], "about": "Water's own path also runs in such a bath, so a barrier above water's doesn't mean that this etchant slows the step."}, {"for": ["H₂O₂, as an oxidant", "HO₂⁻, as an oxidant", "peracetic acid, as an oxidant"], "about": "In our oxidations by peroxides, ωB97M-V is on average 14 kJ/mol (about 12% of the barrier) above CCSD(T) at 100 highest saddles whose O–O is over 1.7 Å, by up to 49, but on average level with it at 292 shorter ones. So a barrier with a long O–O is probably too high, and its choice between two mechanisms with unlike O–O lengths is unreliable."}, {"for": ["H₂O₂, as an oxidant", "HO₂⁻, as an oxidant", "peracetic acid, as an oxidant"], "about": "The products' complex is the lowest oxidised form that was found, which may lie further steps beyond the last saddle."}], "members": [{"member": "water", "ωB97M-V": 90.2, "PBE0-D3(BJ)": 85.3, "r²SCAN-D4": 80.0, "LC-ωPBE-D3(BJ)": 104.5, "CCSD(T)": 102.8, "ωB97M-V in C-PCM": 96.8}, {"member": "OH⁻", "ωB97M-V": 30.2, "PBE0-D3(BJ)": 35.0, "r²SCAN-D4": 26.8, "LC-ωPBE-D3(BJ)": 39.1, "CCSD(T)": 36.5, "ωB97M-V in C-PCM": 26.7}, {"member": "HF", "ωB97M-V": 64.8, "PBE0-D3(BJ)": 65.6, "r²SCAN-D4": 59.7, "LC-ωPBE-D3(BJ)": 84.9, "CCSD(T)": 75.2, "ωB97M-V in C-PCM": 73.7}, {"member": "F⁻", "ωB97M-V": 39.1, "PBE0-D3(BJ)": 43.9, "r²SCAN-D4": 36.1, "LC-ωPBE-D3(BJ)": 60.8, "CCSD(T)": 47.8, "ωB97M-V in C-PCM": 37.5}, {"member": "HF₂⁻", "ωB97M-V": 61.0, "PBE0-D3(BJ)": 61.9, "r²SCAN-D4": 54.1, "LC-ωPBE-D3(BJ)": 78.6, "ωB97M-V in C-PCM": 51.7}, {"member": "H₂O₂, as an oxidant", "ωB97M-V": 107.4, "PBE0-D3(BJ)": 87.5, "r²SCAN-D4": 54.7, "LC-ωPBE-D3(BJ)": 130.5, "ωB97M-V in C-PCM": 109.2}, {"member": "HO₂⁻, as an oxidant", "ωB97M-V": 34.5, "PBE0-D3(BJ)": 32.6, "r²SCAN-D4": 21.9, "LC-ωPBE-D3(BJ)": 62.4, "ωB97M-V in C-PCM": 25.4}, {"member": "peracetic acid, as an oxidant", "ωB97M-V": 74.4, "PBE0-D3(BJ)": 64.4, "r²SCAN-D4": 55.7, "LC-ωPBE-D3(BJ)": 90.0, "ωB97M-V in C-PCM": 78.4}], "agreement": {"margin": 4.0, "all methods": {"on_each_member's_sign": {"agree": 8, "disagree": 0}, "on_each_pair's_order": {"agree": 19, "disagree": 3, "too_close_to_tell": 6}}, "PBE0-D3(BJ) against ωB97M-V": {"on_each_member's_sign": {"agree": 8, "disagree": 0}, "on_each_pair's_order": {"agree": 23, "disagree": 0, "too_close_to_tell": 5}, "mean_difference": -3.18, "mean_absolute_difference_as_percent_of_the_mean_size": 9.6, "mean_absolute_difference_in_changes_between_members_as_percent_of_their_mean_size": 28.8}, "r²SCAN-D4 against ωB97M-V": {"on_each_member's_sign": {"agree": 8, "disagree": 0}, "on_each_pair's_order": {"agree": 20, "disagree": 3, "too_close_to_tell": 5}, "mean_difference": -14.1, "mean_absolute_difference_as_percent_of_the_mean_size": 22.4, "mean_absolute_difference_in_changes_between_members_as_percent_of_their_mean_size": 48.5}, "LC-ωPBE-D3(BJ) against ωB97M-V": {"on_each_member's_sign": {"agree": 8, "disagree": 0}, "on_each_pair's_order": {"agree": 26, "disagree": 0, "too_close_to_tell": 2}, "mean_difference": 18.6, "mean_absolute_difference_as_percent_of_the_mean_size": 29.7, "mean_absolute_difference_in_changes_between_members_as_percent_of_their_mean_size": 21.3}, "ωB97M-V in C-PCM against ωB97M-V": {"on_each_member's_sign": {"agree": 8, "disagree": 0}, "on_each_pair's_order": {"agree": 26, "disagree": 0, "too_close_to_tell": 2}, "mean_difference": -0.275, "mean_absolute_difference_as_percent_of_the_mean_size": 8.9, "mean_absolute_difference_in_changes_between_members_as_percent_of_their_mean_size": 25.0}, "CCSD(T) against ωB97M-V": {"on_each_member's_sign": {"agree": 4, "disagree": 0}, "on_each_pair's_order": {"agree": 6, "disagree": 0}, "mean_difference": 9.5, "mean_absolute_difference_as_percent_of_the_mean_size": 16.9, "mean_absolute_difference_in_changes_between_members_as_percent_of_their_mean_size": 10.0}}}, {"quantity": "the free energy of the whole reaction with the neutral reagent, between separate molecules with no explicit water at 25 °C, in kJ/mol", "methods_and_checks": ["Each cluster is a free molecule, whose name gives the bond that breaks after a dash, or as atoms 1 and 2 of its SMILES, and one step's rate isn't a film's etch rate. The functionals' values are def2-TZVPD single points by PySCF 2.15.1, in SMD water unless another continuum is named, on B3LYP-D4's structures, which a learned potential proposed, and with B3LYP-D4's vibrations. Any CCSD(T) is Psi4 1.11's DLPNO, with MP2's correction to the basis limit and ωB97M-V's solvation. The separate reactants are the cluster alone, and the etchant with its waters, each at 1 mol/L but for water, which is pure.", "Against eight measured equilibria, ωB97M-V's net reactions are 28 kJ/mol (109%) too favourable for the four in which HF replaces a borate's OH, and 6 (47%) off on average for the rest.", {"for": ["HF"], "about": "Against the NBS tables (Wagman et al., J. Phys. Chem. Ref. Data 11, Suppl. 2, 1982), ωB97M-V in SMD hydrates a lone HF 14 kJ/mol (43%) too weakly, and a water 4 kJ/mol (16%) too strongly, which by itself makes the side with HF too high."}], "members": [{"member": "water", "ωB97M-V": -126.5, "PBE0-D3(BJ)": -107.1, "r²SCAN-D4": -121.6, "LC-ωPBE-D3(BJ)": -112.6, "CCSD(T)": -123.1, "ωB97M-V in C-PCM": -130.4}, {"member": "HF", "ωB97M-V": -160.7, "PBE0-D3(BJ)": -139.9, "r²SCAN-D4": -157.8, "LC-ωPBE-D3(BJ)": -145.6, "CCSD(T)": -158.2, "ωB97M-V in C-PCM": -162.2}, {"member": "H₂O₂, as an oxidant", "ωB97M-V": -533.9, "PBE0-D3(BJ)": -508.2, "r²SCAN-D4": -523.3, "LC-ωPBE-D3(BJ)": -523.1, "CCSD(T)": -544.0, "ωB97M-V in C-PCM": -536.1}, {"member": "peracetic acid, as an oxidant", "ωB97M-V": -537.2, "PBE0-D3(BJ)": -509.2, "r²SCAN-D4": -517.2, "LC-ωPBE-D3(BJ)": -527.5, "CCSD(T)": -544.6, "ωB97M-V in C-PCM": -537.5}], "agreement": {"margin": 4.0, "all methods": {"on_each_member's_sign": {"agree": 4, "disagree": 0}, "on_each_pair's_order": {"agree": 5, "disagree": 1}}, "PBE0-D3(BJ) against ωB97M-V": {"on_each_member's_sign": {"agree": 4, "disagree": 0}, "on_each_pair's_order": {"agree": 5, "disagree": 0, "too_close_to_tell": 1}, "mean_difference": 23.5, "mean_absolute_difference_as_percent_of_the_mean_size": 6.9, "mean_absolute_difference_in_changes_between_members_as_percent_of_their_mean_size": 1.9}, "r²SCAN-D4 against ωB97M-V": {"on_each_member's_sign": {"agree": 4, "disagree": 0}, "on_each_pair's_order": {"agree": 5, "disagree": 0, "too_close_to_tell": 1}, "mean_difference": 9.6, "mean_absolute_difference_as_percent_of_the_mean_size": 2.8, "mean_absolute_difference_in_changes_between_members_as_percent_of_their_mean_size": 3.6}, "LC-ωPBE-D3(BJ) against ωB97M-V": {"on_each_member's_sign": {"agree": 4, "disagree": 0}, "on_each_pair's_order": {"agree": 5, "disagree": 0, "too_close_to_tell": 1}, "mean_difference": 12.4, "mean_absolute_difference_as_percent_of_the_mean_size": 3.6, "mean_absolute_difference_in_changes_between_members_as_percent_of_their_mean_size": 1.2}, "CCSD(T) against ωB97M-V": {"on_each_member's_sign": {"agree": 4, "disagree": 0}, "on_each_pair's_order": {"agree": 5, "disagree": 0, "too_close_to_tell": 1}, "mean_difference": -2.9, "mean_absolute_difference_as_percent_of_the_mean_size": 1.7, "mean_absolute_difference_in_changes_between_members_as_percent_of_their_mean_size": 3.1}, "ωB97M-V in C-PCM against ωB97M-V": {"on_each_member's_sign": {"agree": 4, "disagree": 0}, "on_each_pair's_order": {"agree": 5, "disagree": 0, "too_close_to_tell": 1}, "mean_difference": -1.98, "mean_absolute_difference_as_percent_of_the_mean_size": 0.6, "mean_absolute_difference_in_changes_between_members_as_percent_of_their_mean_size": 0.7}}}]}